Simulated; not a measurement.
{"formula": "BaAl4Te7", "space_group": "Pc", "property": "Bader charges", "method": {"name": "r²SCAN+rVV10, with Bader's analysis of the density", "program": "our DFT code", "known_error": "In our tests on over 100 crystals, our DFT code's and VASP's mean charges of an element differed by 0.01 e in the median, and by about 0.3 e at most, in perchlorates, where our DFT code's match a calculation with all the electrons."}, "notes": ["Sites are numbered by element in the order of the structure's list, and are given only where an element's atoms differ by 0.05 e or more.", "A Bader charge is not an oxidation state: in a salt it's usually smaller, and in an alloy it also counts how the atoms share the space.", "Our own script averages the atoms' charges, and gives any maximum of the density on a bond between two like atoms of a non-metal or metalloid to those atoms.", "The values leave out spin–orbit coupling.", "The remaining notes are on the crystal's structure and ground state.", "The gap in r²SCAN+rVV10 is typically 20 to 30% too narrow, by our tests.", "With spin–orbit coupling a gap in r²SCAN+rVV10 is usually too narrow, so it needn't be nearer the real one than the gap without."], "caution": "The crystal's structure or ground state is in some doubt; see the notes after the results.", "values": {"mean_charges_e": {"Ba": 1.51, "Al": 1.98, "Te": -1.35}, "charges_of_unlike_sites_e": {"Te1": -1.34, "Te2": -1.39, "Te3": -1.35, "Te4": -1.33, "Te5": -1.34, "Te6": -1.36, "Te7": -1.34}, "mean_basin_volumes_Å3": {"Ba": 33.0, "Al": 8.4, "Te": 48.1}}, "structure": {"cell": {"a": 8.322, "b": 7.109, "c": 15.962, "beta": 121.34}, "sites": [["Ba", "2a", 0, 0.1745, 0], ["Al", "2a", 0.0797, 0.3385, 0.3267], ["Al", "2a", 0.33, 0.1393, 0.8243], ["Al", "2a", 0.5588, 0.3281, 0.308], ["Al", "2a", 0.5788, 0.487, 0.0493], ["Te", "2a", 0.0012, 0.0114, 0.78], ["Te", "2a", 0.2392, 0.4859, 0.7427], ["Te", "2a", 0.2533, 0.3973, 0.5125], ["Te", "2a", 0.4503, 0.0096, 0.2171], ["Te", "2a", 0.5817, 0.1333, 0.0108], ["Te", "2a", 0.7528, 0.4773, 0.7466], ["Te", "2a", 0.7918, 0.3413, 0.4964]], "relaxed_in": "r²SCAN+rVV10", "starting_structure": "a calculated one from the Open Quantum Materials Database"}, "ground_state": {"method": "r²SCAN+rVV10", "program": "our DFT code", "energy_above_hull_meV_per_atom": 28, "magnetic_order": "none"}, "notes_on_the_results": {"notes": ["The remaining notes are on the crystal's structure and ground state.", "The ground state's band edges weren't searched for again with spin–orbit coupling, so its gap with that may be too wide."]}, "run_times": {"this_property": ["Our DFT code, r²SCAN+rVV10 single point with Bader charges (24 atoms, 48 k-points): 40 s on 16 vCPUs (AMD EPYC)."]}}